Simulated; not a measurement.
{"formula": "Mg2Ir2Sn", "space_group": "C2/c", "property": "Mössbauer parameters", "of": {"nucleus": "193Ir"}, "method": {"name": "r²SCAN", "program": "dft", "known_error": "These runs use's own PAW data, which differ from the ground state's."}, "notes": ["Spin–orbit coupling is left out, which can move the gradients at and beside Ir and Sn. In our tests it moved some heavy elements' by next to nothing, and Bi's in Bi₂Se₃ by over half."], "structure": {"cell": {"a": 9.941, "b": 5.124, "c": 7.718, "beta": 107.01}, "sites": [["Mg", "8f", 0.1523, 0.1587, 0.153], ["Ir", "8f", 0.1386, 0.3382, 0.5137], ["Sn", "4e", 0, 0.6509, 0.25]], "relaxed_in": "r²SCAN", "starting_structure": "a guess, made by putting other elements into a known structure and scaling its cell"}, "values": {"sites": {"Ir": {"isomer_shift_mm_per_s": 0.99, "quadrupole_splitting_mm_per_s": -3.18, "Vzz_1e21_V_per_m2": -20.4, "asymmetry": 0.26, "Vzz_axis": "towards a neighbouring Ir"}}}, "ground_state": {"method": "r²SCAN", "program": "dft", "energy_above_hull_meV_per_atom": 102, "magnetic_order": "none"}, "notes_on_the_results": {"notes": ["The parameters are for atoms at rest. Velocities are for the γ ray of 73 keV. The splitting has the sign of eQVzz, for the ground level's tabulated quadrupole moment Q of +751 mb (Stone, IAEA, INDC(NDS)-0833, 2021).", "By Löwdin's projections in the DFT code, Ir's d orbitals hold 8.42 electrons, and dxy + dx²−y² − (dxz + dyz)/2 − dz² is +0.29, with z along the axis of Vzz. These counts move charge from anions to cations, so they compare only between sites with like neighbours, and to about 0.03 electron. A positive imbalance makes Vzz more positive, but uneven p orbitals, which aren't counted, often outweigh it.", "The isomer shift is against Ir metal, from the density at the nucleus by a straight line that is fitted to the measured shifts of 7 sites. So few sites make the known error itself unsure, and five of them are complex ions, which we calculated in salts of our own choice."]}, "run_times": {"this_property": ["r²SCAN single point with electric field gradients (10 atoms, 2,304 k-points): 2.1 min on 16 vCPUs (Intel Xeon).", "r²SCAN single point with electric field gradients on a coarser k-mesh as a check (10 atoms, 1,200 k-points): 2.5 min on 4 vCPUs (Intel Xeon).", "r²SCAN single point (10 atoms, 480 k-points): 15 s on 16 vCPUs (AMD EPYC).", "Together these used 48 vCPU-minutes."]}}